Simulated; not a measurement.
{"formula": "YBO2Se", "space_group": "Cmc2_1", "property": "point defect", "of": {"defect": "Be on B's site"}, "method": {"name": "r²SCAN supercell at one k-point, searched from several starting structures in PBEsol, corrected for its size, and set against HSE06's band edges", "program": "VASP 6.6.1, with our DFT code for the band edges and the permittivity, and pydefect 0.10.1 for the correction", "known_error": "Twenty-four acceptors' levels were 0.26 eV from measured ones on average, and mostly too deep; formation energies were 0.5 eV off for Schottky and Frenkel pairs, nearly all in halides, and a like calculation of neutral oxygen vacancies was 0.8 eV off."}, "notes": ["Charges from +1 to −1 were calculated, in a supercell of 50 atoms whose images lie 9.7 Å apart. There, at one mean-value k-point, away from Γ, VASP relaxed nine defect structures with PBEsol, and then, with r²SCAN, the best at each charge that the defect held. A relaxation stops, often at its first step in the second functional, once it is predicted to gain under 4 meV more in the first or 8 meV in the second, and that gain is counted. One that runs out of steps may have up to 50 meV left. The size correction (after Kumagai and Oba) uses a static permittivity of 6.2 to 11.4 by axis.", "The remaining notes are on the crystal's structure and ground state.", "The gap in r²SCAN is typically 20 to 30% too narrow, by our tests."], "caution": "Some of these results are doubtful; see the notes after them.", "structure": {"cell": {"a": 5.635, "b": 16.49, "c": 4.18}, "sites": [["Y", "4a", 0, 0.1805, 0], ["B", "4a", 0, 0.0403, 0.4118], ["O", "4a", 0, 0.0315, 0.0808], ["O", "4a", 0, 0.116, 0.5155], ["Se", "4a", 0, 0.31, 0.5076]], "relaxed_in": "r²SCAN", "starting_structure": "a calculated one from the Open Quantum Materials Database"}, "values": {"host_band_gap_eV": 3.28, "stable_charges": [0, -1], "transition_levels": [{"charges": "0/-1", "above_valence_band_eV": 0.12, "below_conduction_band_eV": 3.16, "kind": "shallow acceptor"}], "formation_energy_with_fermi_level_at_valence_band_top_eV": {"+1": 2.88, "0": 2.38, "-1": 2.5}, "formation_energy_with_fermi_level_in_mid_gap_eV": 0.86, "growth_for_these_energies": {"favours_the_defect": "most", "chemical_potentials_from_elements_at_0_K_eV": {"Be": -2.84, "B": -1.44}, "in_equilibrium_with": ["elemental Se", "solid Y₂Se₃ from the Materials Project", "solid YBO₃ from the Materials Project", "solid Be₄B₆O₁₂Se (structure by analogy)"]}}, "ground_state": {"method": "r²SCAN", "program": "our DFT code", "energy_above_hull_meV_per_atom": 0, "magnetic_order": "none"}, "notes_on_the_results": {"notes": ["Aligned by the mean electrostatic potential, HSE06's valence-band top lies 0.30 eV below r²SCAN's, and its conduction-band bottom 0.21 eV above r²SCAN's, whose gap is 2.78 eV with the supercell's settings. Unless it is said below, a deep level stays put while those edges move, so its depth changes by that edge's shift.", "The level (0/−1) is shallow: no deeper state of its hole was found by a search that began in PBEsol, and a hydrogen-like model with a calculated band mass of 0.75 free-electron masses binds it by roughly 0.12 eV. No positive state was found to be stable in the gap (though the crossing (+1/−1) lies only 0.19 eV inside the valence band).", "At a charge of −1, it has 3 O at 1.48 to 1.52 Å, where B had 3 O at 1.32 to 1.39 Å.", "At a charge of +1 it or the atoms near it can rearrange, but the best such structure that was found misses being stable by 0.50 eV where it comes nearest: it has 3 O at 1.52 to 1.61 Å, where B had 3 O at 1.32 to 1.39 Å, and lies 0.4 Å off the site, and one O and one Se have formed a bond of 1.89 Å.", "O₂ is taken as no richer than at 1000 K and 1 bar, and all else is at 0 K. With the Fermi level less than 0.78 eV below the conduction-band bottom its energy is below zero, so it would form until it had pushed the Fermi level back.", "Only the nearest neighbours are listed, so longer bonds may be left out. HSE06 often makes so wide a gap too narrow, by a few tenths of an eV or, in the widest, by over 2 eV, so levels may lie further from one edge or both than is given, and one just inside the true gap may be missed. The edges' error also passes into the formation energies of charged states, and of those with a shallow or localised carrier."]}, "run_times": {"this_property": ["Our DFT code, r²SCAN single point (10 atoms, 48 k-points): 8 s on 4 vCPUs (AMD EPYC).", "Our DFT code, HSE06 single point with band energies (10 atoms, 48 k-points, bands at 2 k-points): 8.1 min on 16 vCPUs (AMD EPYC).", "Our DFT code, r²SCAN single point with band energies (10 atoms, 105 k-points, bands at 4 k-points): 11 s on 4 vCPUs (AMD EPYC).", "Our DFT code, r²SCAN DFPT Γ-point phonons, permittivity and Born charges with their ground state (10 atoms, 48 k-points, further k-points of its own for the field's response): 30 s on 16 vCPUs (AMD EPYC).", "pydefect, finite-size charge corrections, 8 runs: 2 to 3 s each on 4 vCPUs, summing to 17 s.", "Its runs, timed or not, include those on the perfect crystal, and any on an element, but not those behind its hull of competing phases."]}}